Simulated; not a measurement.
{"formula": "In2Te3", "space_group": "R-3m", "property": "Raman spectrum", "method": {"name": "harmonic modes at Γ, from force constants by displacements in r²SCAN+rVV10", "program": "The DFT code, with our own scripts for the modes and their symmetries", "known_error": "In our tests on 8 metals, half of 23 measured Raman lines were met within 2.1%, but three were 13 to 15% off; none of those crystals had an imaginary mode at Γ."}, "notes": ["Only a few kinds of bond are examined in naming a mode's motion, so it may also stretch others.", "The lines' areas aren't calculated.", "The k-points can move a metal's low modes far: in our tests a denser mesh raised one by half in one metal, and made a large imaginary one real in another.", "Wavevectors q are in the reciprocal axes of the conventional cell.", "The values leave out spin–orbit coupling.", "The remaining notes are on the crystal's structure and ground state.", "A real form can lie above another if it is made at high pressure or temperature. DFT can also misrank two forms, as r²SCAN puts rutile above anatase, and hcp Co above bcc."], "caution": "Some of these results are doubtful; see the notes after them.", "structure": {"cell": {"a": 4.265, "c": 29.464}, "sites": [["In", "6c", 0, 0, 0.3998], ["Te", "3a", 0, 0, 0], ["Te", "6c", 0, 0, 0.2163]], "relaxed_in": "r²SCAN+rVV10", "starting_structure": "a calculated one from the Materials Project"}, "values": {"lines_allowed_by_symmetry": 4, "strongest_line_cm-1": null, "strongest_line_percent_of_area": null, "strongest_line_efficiency_1e-9_per_cm_per_sr": null, "total_efficiency_1e-9_per_cm_per_sr": null, "lines": [{"frequency_cm-1": 42, "symmetry": "Eg", "kinetic_energy_and_motion": "Te 52%, In 48%"}, {"frequency_cm-1": 78, "symmetry": "A1g", "kinetic_energy_and_motion": "Te 67%, In 33%"}, {"frequency_cm-1": 136, "symmetry": "Eg", "kinetic_energy_and_motion": "In 52%, Te 48%; stretches In–Te"}, {"frequency_cm-1": 155, "symmetry": "A1g", "kinetic_energy_and_motion": "In 67%, Te 33%"}], "optical_modes_by_where_symmetry_allows_them": {"Raman": "2A1g + 2Eg", "infrared": "2A2u + 2Eu"}}, "ground_state": {"method": "r²SCAN+rVV10", "program": "dft", "energy_above_hull_meV_per_atom": 50, "magnetic_order": "none"}, "notes_on_the_results": {"notes": ["In r²SCAN+rVV10 the crystal has no gap, so any laser would be in resonance.", "An imaginary frequency means that in r²SCAN+rVV10 the crystal would distort along that vibration. Moving the atoms along the vibration at 42i cm⁻¹ would lower the space group to Cm or C2, or further, depending on how its components are combined.", "An imaginary mode, Eu at 42i cm⁻¹, isn't Raman-active, and so isn't among the lines.", "Its harmonic spectrum, by frozen waves, has a mode of 38i cm⁻¹ at q = (0, 0, 3/2), so the crystal may distort at 0 K, and all of this is for the undistorted structure.", "The remaining notes are on the crystal's structure and ground state.", "The crystal lies 50 meV per atom above another structure of this formula, one from our own calculations in space group Cc."]}, "run_times": {"this_property": ["r²SCAN+rVV10 finite-difference Γ-point phonons with their ground state (5 atoms, 722 k-points): 99 s on 16 vCPUs (AMD EPYC)."]}}